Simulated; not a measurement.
{"step": "Mo((CH3)3CN)2(N(CH3)2)2* → Mo((CH3)3CN)(N(CH3)2)2* + (CH3)3CN*", "covered_by": "CH3*, 9 in the cell, or 5.4 a nm²", "face": "Mo(321)", "about": "Part of a network of reactions for the thermal atomic layer deposition of Mo on itself. The slab was cut from the crystal at rev-vdW-DF2's lattice (a = 3.149 Å), and is 8.2 Å thick, with its lowest 45% of atoms held. It has narrow (110) terraces, between close-packed steps. In rev-vdW-DF2's tests of this slab with Cl, CO and an adatom, a finer k-mesh than the energies' moved an energy of adsorption by up to 0.02 eV (0.9%), a wider cell (where the site was the same) by 0.010 eV (0.5%), and more held layers by 0.007 eV (0.4%), where the percentages are of those energies' mean size.", "method": "Plane-wave PAW DFT in our DFT code. rev-vdW-DF2 made the structures and vibrations, from starts that learned potentials proposed, and r²SCAN+rVV10, optB88-vdW and RPBE are single points on those structures. optB88-vdW is close kin to rev-vdW-DF2, so their agreement shows little. RPBE has no dispersion, so it binds large fragments too weakly, to the slab and to each other. A star marks what is adsorbed. Energies are electronic, with no zero-point energy unless they say so. PET-MAD ran with D3 dispersion. The slab is Mo99, with its lowest 45 atoms held, in a cell of 1.67 nm² by 27.5 Å, with a dipole correction. Its k-mesh is 2×2 shifted for structures and 2×2 shifted for energies, which are extrapolated from a Gaussian smearing of 0.2 eV. Each energy had a search for lower electronic states. rev-vdW-DF2's also tested for a magnet, and the other methods have spin only where it found one. In a bond or a structure the slab's atoms are marked (s) and the layer's (l), and z is from the slab's highest atom under the layer alone. Atoms count as bonded within 1.22 times the sum of their covalent radii plus 0.1 Å, and hollows of different stacking aren't told apart. Wavenumbers are with the slab held still, so by the reduced mass the stretch of a bond to one of its atoms is too low, by up to about half where that atom is much the lighter. The layer is held still too, so the stretch of a heavy atom's bond to one of its light atoms can be several times too low. The layer's copies are spectators, and whatever the equation names is added to them. Every structure has that same count, which stay whole on the slab but are arranged anew, and its energy is taken against the layer alone, as its own search arranged it, which needn't be the lowest way. What is added can squeeze the spectators into the rest of a small cell, which can cost more than on a wide face at this coverage. Only a metal atom that is added, bare or in a complex, may bond to spectators, and not if one of its ligands is their like. Any other bond to one counts as another species, and so as another step. Whether such a layer would form, or last at a process's temperature, isn't tested here. Each reactant and product is at its lowest found, in a cell of its own with the whole layer. But Mo((CH3)3CN)2(N(CH3)2)2* was sought by landing the free molecule, so a lower form may lie behind a barrier. A path may pass through such a form, and the values still count from the given one.", "the_layer_alone_in_rev-vdW-DF2": {"copies_by_their_bonds": {"C to 2 Mo": 5, "C to 3 Mo": 3, "C to 3 Mo; H to 1 Mo": 1}}, "search": "The learned potential PET-MAD began 18 scans and 40 guesses with the bonds half made, tried tops in 64 further arrangements of the spectators, and refined the lowest. Another search began from a low pose of Mo((CH3)3CN)2(N(CH3)2)2* that DFT had relaxed, and DFT also tried pulling that apart. DFT tried only the lowest few paths, and a lower one may exist. Moves between sites, of the spectators too, are taken to be faster than the step.", "known_errors": ["Against 15 barriers of small molecules on Ru, Rh, Ir and NiAl, derived from measurements (three are those of functionals that match molecular beams, one of them RPBE), the mean absolute error was 0.41 eV (46% of the mean size) in rev-vdW-DF2, 0.50 (55%) in r²SCAN+rVV10, 0.35 (39%) in optB88-vdW and 0.16 (18%) in RPBE. On average rev-vdW-DF2 put the 7 from the gas 0.56 eV (77%) too low, the 5 splittings on the surface 0.29 eV (31%) too low and the 3 recombinations 0.28 eV (22%) too high. In rev-vdW-DF2, 29 differences between them of over 0.2 eV (0.87 on average) were 58% off, and 86% had the right sign. So rev-vdW-DF2 missed our pass mark (0.2 eV and 25%, with differences under 50% off and 85% right in sign). RPBE met it. Trends between faces are barely tested. No measured case had a halogen, a precursor or a large ligand, or was on Mo or a silicide.", "In all 26 whole reactions that were checked against tabulated enthalpies (of metal halides, carbonyls and RuO₄), all four methods put the way from the gaseous precursor to the film too far uphill, by a mean 1.6 to 1.9 eV a molecule (47% to 57% of the mean size). Their spread doesn't show this error, and how it's shared among the steps is unknown.", "That check is of clean faces. Among spectators only two values were checked, water's binding among O on Ru and CO's barrier to burning among O on Rh (with 0.44 of a layer, against the measured 0.5), and the mean absolute error was 0.18 eV (20% of the mean size) in rev-vdW-DF2, 0.33 (37%) in r²SCAN+rVV10, 0.18 (21%) in optB88-vdW and 0.27 (30%) in RPBE. These are too few for a pass.", "A lower arrangement may exist. A fragment that is no step's reactant has seldom had such a start.", "Of 161 random states and tops on covered faces, a search twice as long from another seed found one lower by over 0.1 eV for 29 (18%), by 1.12 eV at most, and only a higher one for 25. It found one for 1 of the 2 that had none.", "In 14 random cases with no spin in the narrower cells, VASP's r²SCAN+rVV10 gave the saddles' heights over their two ends within 0.008 eV of this program's on average (1.0% of their mean size), and 0.04 eV at worst."], "outcome": "The top is a saddle that was converged on DFT's forces, with a negative curvature along its mode. DFT relaxations from its two sides gave the structures before and after it. Those could stop at 0.05 eV/Å, so either may be a shelf and no true minimum.", "top_above_the_reactants_eV": {"covered": {"rev-vdW-DF2": 0.39, "r²SCAN+rVV10": 0.36, "optB88-vdW": 0.45, "RPBE": 0.92, "range": "0.56 eV, 106% of their mean size (0.09 eV without RPBE)"}}, "top_above_the_free_molecule_eV": {"covered": {"rev-vdW-DF2": -1.31, "r²SCAN+rVV10": -1.93, "optB88-vdW": -1.33, "RPBE": 4.65, "range": "6.58 eV, 285% of their mean size (0.62 eV without RPBE)", "signs": "differ, but only by RPBE's"}}, "entrance": "PET-MAD pressed the molecule through the layer onto the slab and lifted it off in several ways, and DFT relaxed only the highest point of the lowest one or two, with the height of its centre held and springs that keep its bonds from stretching far, which can raise it. A point whose layer then moved by over 0.8 Å is passed over, so the easiest way in may be lower. It lay 5.1 Å from the slab, and at -0.15 eV against the free molecule in rev-vdW-DF2. So no clear barrier over the gas was seen, but the potential may hide one further in.", "rates": {"about": "By transition-state theory, at kT/h over the highest in free energy of the top and the two sides, with no tunnelling, diffusion or count of equivalent paths. Where two fragments meet, a constant is per site, and is to be multiplied by both coverages. The adsorbate's atoms vibrate harmonically on a rigid slab, with imaginary modes and those under 50 cm⁻¹ raised to that, which understates the entropy of what is loosely bound. They leave out the layer's own vibrations and the entropy of its arrangements. The products apart have no energy here, so no rise to them is counted.", "°C": [200, 300, 400], "forward": {"rev-vdW-DF2_zero_point_change_to_the_top_eV": 0.02, "rev-vdW-DF2_prefactor_over_the_top_at_300_°C_per_s": "2.9e+11", "log10_rate_constant_per_s": {"rev-vdW-DF2": [7.1, 7.8, 8.3], "r²SCAN+rVV10": [7.4, 8.1, 8.6], "optB88-vdW": [6.5, 7.4, 8.0], "RPBE": [1.5, 3.2, 4.4], "range": [5.9, 4.9, 4.2], "range_without_RPBE": [0.9, 0.7, 0.6]}}, "from_the_gas": {"about": "Of an ideal gas that is trapped at every collision, and then either leaves or takes this step, on 15 sites a nm². It assumes a free way to where the path begins, which may be a ready hole in the layer, so the real chance may be orders of magnitude lower.", "collisions_per_site_and_s_at_10_Pa": [4500.0, 4100.0, 3700.0], "log10_chance_per_collision_if_the_way_in_is_free": {"rev-vdW-DF2": [-0.6, -2.7, -4.3], "r²SCAN+rVV10": [0.0, 0.0, -0.2], "optB88-vdW": [-0.4, -2.6, -4.2], "RPBE": [-63.9, -55.1, -48.9], "range": [63.9, 55.1, 48.7], "range_without_RPBE": [0.6, 2.7, 4.1]}}}, "in_rev-vdW-DF2": {"apart": {"Mo((CH3)3CN)2(N(CH3)2)2*": "Mo to 3 Mo; N to 2 Mo (×2); N to 1 Mo"}, "along_the_path": {"before": {"eV_against_the_top_on_the_structures_mesh": -0.01, "parting_Mo1–N29_Å": 2.39, "bonded": "Mo to 6 Mo; N to 2 Mo (×2); N to 1 Mo (×2); C to 1 Mo; H to 1 Mo"}, "top": {"eV_against_the_top_on_the_structures_mesh": 0.0, "parting_Mo1–N29_Å": 2.59, "bonded": "Mo to 6 Mo; N to 2 Mo (×2); N to 1 Mo (×2); C to 1 Mo; H to 1 Mo"}, "after": {"eV_against_the_top_on_the_structures_mesh": -0.64, "parting_Mo1–N29_Å": 3.63, "bonded": "Mo to 6 Mo; N to 2 Mo (×2); N to 1 Mo (×2); C to 1 Mo; H to 1 Mo"}}, "at_the_top": {"bonds_to_the_slab_Å": {"Mo1–Mo(s)": [2.56, 2.82, 2.85, 3.1, 3.18, 3.29], "N15–Mo(s)": [2.03, 2.16], "N29–Mo(s)": [2.04, 2.12], "N34–Mo(s)": [2.26], "C35–Mo(s)": [2.52], "H37–Mo(s)": [2.05], "N43–Mo(s)": [2.28]}, "own_bonds_Å": {"C2–C6": 1.54, "C6–C7": 1.55, "C6–C11": 1.56, "Mo1–N15": 2.3, "C6–N15": 1.54, "C16–C20": 1.53, "C20–C21": 1.54, "C20–C25": 1.54, "Mo1–N29": 2.59, "C20–N29": 1.5, "Mo1–N34": 2.15, "C30–N34": 1.49, "N34–C35": 1.46, "Mo1–N43": 2.25, "C39–N43": 1.47, "N43–C44": 1.46}, "bader_charge_e": -2.0, "bader_charges_e": {"Mo1": 0.94, "C2": 0.03, "C6": 0.31, "C7": -0.01, "C11": -0.01, "N15": -1.17, "C16": 0.02, "C20": 0.34, "C21": 0.01, "C25": 0.02, "N29": -1.17, "C30": 0.29, "N34": -1.08, "C35": 0.21, "C39": 0.31, "N43": -1.08, "C44": 0.3}, "work_function_eV": {"the_layer_alone": 3.74, "with_it": 3.22}, "wavenumbers_cm-1": "10 77 84 102 121 125 136 147 152 162 179 182 188 201 206 210 219 223 226 235 243 249 264 273 285 307 315 319 331 341 354 360 376 380 396 406 418 423 437 457 471 487 491 513 519 542 556 568 597 741 769 796 871 881 883 892 901 912 933 934 956 984 992 993 997 998 1007 1007 1061 1069 1102 1111 1119 1123 1133 1158 1165 1175 1178 1183 1194 1304 1327 1334 1335 1341 1359 1361 1365 1368 1379 1388 1400 1405 1414 1416 1419 1424 1427 1430 1436 1441 1443 1447 1450 1454 1467 1469 1472 1483 1527 2589 2752 2824 2834 2842 2906 2917 2918 2924 2931 2932 2942 2951 2962 2963 2982 2983 2993 2995 2998 3008 3010 3014 3037 3046 3054 3055 3098 3176 3212", "to_the_nearest_spectators_Å": ["H47–H(l) 1.82", "H24–H(l) 1.86", "H32–H(l) 1.91"]}}, "notes": ["In RPBE the reactant lies above the free molecule at this structure, so barriers and rates from that state mean little there."], "doubts": ["Some of these results are doubtful; see the notes after them."], "notes_on_the_results": {"doubts": ["In rev-vdW-DF2 1 of 7 starts of Mo((CH3)3CN)2(N(CH3)2)2* didn't stay as they were. The lowest of those became Mo((CH3)3CN)(N(CH3)2)2* + (CH3)3CN*, 0.29 eV above the given state, which may be short-lived.", "In rev-vdW-DF2 3 of 7 starts of Mo((CH3)3CN)2(N(CH3)2)2* on the clean face didn't stay as they were. The lowest of those became Mo((CH3)3CN)2(N(CH3)2)* + N(CH3)2*, 1.67 eV below the given state, which may be short-lived.", "On a rigid slab the saddle has no imaginary mode, so its lowest one is left out of the rates."]}, "run_times": ["a search for a fragment's layers with the learned potential PET-MAD (207 atoms): 4,960 s on 16 vCPUs (AMD EPYC).", "anneals by molecular dynamics, and relaxations with a learned potential, and not DFT (135 atoms): 32 s on one shared H100.", "relaxations with a learned potential, and not DFT (135 atoms): 1 s on one shared H100.", "rev-vdW-DF2 relaxation of a slab in our DFT code, 5 runs (135 atoms): 162 to 496 s each on 16 vCPUs (AMD EPYC, Intel Xeon).", "rev-vdW-DF2 single point on a slab in our DFT code, with a search for lower electronic states, 4 runs (135 to 182 atoms): 81 to 1,655 s each on 16 vCPUs (AMD EPYC, Intel Xeon).", "a search for a fragment's poses with the learned potential PET-MAD (146 atoms): 4,624 s on 16 vCPUs (Intel Xeon).", "a search for a step's saddles with the learned potential PET-MAD, 3 runs (146 to 182 atoms): 1,577 to 3,161 s each on 16 vCPUs (AMD EPYC, Intel Xeon).", "a search for a fragment's poses among spectators with the learned potential PET-MAD (182 atoms): 2,999 s on 16 vCPUs (Intel Xeon).", "rev-vdW-DF2 search for a saddle and its ends in our DFT code, with the learned potential PET-MAD choosing the steps, 3 runs (182 atoms): 2,414 to 6,394 s each on 16 vCPUs (AMD EPYC, Intel Xeon).", "r²SCAN+rVV10 single point on a slab in our DFT code, with a search for lower electronic states, 2 runs (135 to 182 atoms): 378 to 464 s each on 16 vCPUs (AMD EPYC, Intel Xeon).", "optB88-vdW single point on a slab in our DFT code, with a search for lower electronic states, 2 runs (135 to 182 atoms): 113 to 119 s each on 16 vCPUs (AMD EPYC).", "RPBE single point on a slab in our DFT code, with a search for lower electronic states, 2 runs (135 to 182 atoms): 65 to 73 s each on 16 vCPUs (AMD EPYC).", "rev-vdW-DF2 force constants of an adsorbate by finite differences in our DFT code, 8 runs (182 atoms): 1,218 to 4,185 s each on 16 vCPUs (AMD EPYC, Intel Xeon)."]}